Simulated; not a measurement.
{"formula": "Ti4Cu2In5", "space_group": "P2/m", "property": "Bader charges", "method": {"name": "r²SCAN, with Bader's analysis of the density", "program": "our DFT code", "known_error": "In our tests on over 100 crystals, our DFT code's and VASP's mean charges of an element differed by 0.01 e in the median, and by about 0.3 e at most, in perchlorates, where our DFT code's match a calculation with all the electrons."}, "notes": ["Sites are numbered by element in the order of the structure's list, and are given only where an element's atoms differ by 0.05 e or more.", "A Bader charge is not an oxidation state: in a salt it's usually smaller, and in an alloy it also counts how the atoms share the space.", "Our own script averages the atoms' charges, and gives any maximum of the density on a bond between two like atoms of a non-metal or metalloid to those atoms.", "Electrons between the atoms, as in an electride, count as an atom's unless the density has a maximum there.", "The remaining notes are on the crystal's structure and ground state.", "r²SCAN can give a metal moments that are too large, or that the real one lacks, and can choose the wrong order."], "structure": {"cell": {"a": 7.317, "b": 3.073, "c": 8.986, "beta": 94.08}, "sites": [["Ti", "2m", 0.2876, 0, 0.5668], ["Ti", "2m", 0.3078, 0, 0.1464], ["Cu", "2n", 0.4257, 0.5, 0.3707], ["In", "1b", 0, 0.5, 0], ["In", "2n", 0.0425, 0.5, 0.3333], ["In", "2n", 0.3497, 0.5, 0.8589]], "relaxed_in": "r²SCAN", "starting_structure": "a calculated one from the Alexandria database"}, "values": {"mean_charges_e": {"Ti": 1.12, "Cu": -1.02, "In": -0.49}, "charges_of_unlike_sites_e": {"Ti1": 1.18, "Ti2": 1.06, "In1": -0.45, "In2": -0.5, "In3": -0.49}, "mean_basin_volumes_Å3": {"Ti": 12.5, "Cu": 16.6, "In": 23.7}}, "ground_state": {"method": "r²SCAN", "program": "our DFT code", "energy_above_hull_meV_per_atom": 41, "magnetic_order": "antiferromagnetic"}, "run_times": {"this_property": ["Our DFT code, r²SCAN single point with Bader charges (11 atoms, 440 k-points, spin-polarised): 2.2 min on 16 vCPUs (AMD EPYC)."]}}